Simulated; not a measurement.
{"formula": "Rb2Cr2O(AsO4)2", "space_group": "Pnma", "property": "relaxed structure and formation energy", "method": {"name": "r²SCAN+U (U = 1 eV on Cr)", "program": "dft", "known_error": "On oxides and halides with a U in our tests, it missed measured formation enthalpies by 0.03 eV per atom and volumes by 1% on average. Its competing phases and elements may have used any of our builds. Put on one zero, their energies agreed within 0.13 meV per atom in nine of ten, but about one magnetic run in fifty ended in another state."}, "notes": ["A learned potential took the relaxation's first steps, and DFT finished it. No distortion of lower symmetry was looked for, except any that an order of spins or orbitals brings, so the crystal may be unstable against one.", "The hull is built from a list of measured and predicted phases of these elements, in the same method. Most of those were relaxed by a learned potential and then loosely by DFT, which in a few left the potential's cell as it was.", "The energies of the metals with a U, and of O₂, F₂ and Cl₂, each have a shift that is fitted to measured formation enthalpies.", "A label such as Rb1 counts that element's sites, in the structure's order.", "The formation energy is relative to bcc Rb, Cr's fitted energy, black As (not its usual form) and O₂'s fitted energy.", "Our list of phases has no other structure of this formula, so none was compared.", "In our tests on oxides, the gap in r²SCAN with a U missed measured ones by 0.5 eV on average, and was about as often too wide as too narrow.", "r²SCAN+U can choose the wrong magnetic order, or give one to a crystal that really has none."], "caution": "Some of these results are doubtful; see the notes after them.", "values": {"formation_energy_eV_per_atom": -1.992, "energy_above_hull_meV_per_atom": 0, "band_gap_eV": 2.38, "gap_is_direct": true, "least_direct_gap_eV": 2.38, "density_g_per_cm3": 4.19, "volume_Å3_per_atom": 15.04, "magnetic_order": "ferrimagnetic", "kind_of_order_is_decided_in_this_method": false, "net_moment_μB_per_formula_unit": 1.5, "dimensions_of_bonding": 3, "is_polar": false, "nearest_neighbours_Å": {"As–O": 1.65, "Cr–O": 1.92, "Rb–O": 2.68}, "neighbours": {"Rb1": "7 O at 2.87 to 3.29 Å [2 more O at 3.70 Å]", "Rb2": "8 O at 2.68 to 3.07 Å [2 more O at 3.68 Å]", "Cr1": "6 O (2 at 1.93, 2 at 1.99 and 2 at 2.00 Å) [CrO₆ octahedron, angles 84 to 96°]", "Cr2": "6 O at 1.92 to 2.08 Å [CrO₆ octahedron, angles 82 to 99°]", "As1 and As2": "4 O at 1.65 to 1.75 Å [AsO₄ tetrahedron, angles 106 to 114°]", "O1": "1 As at 1.66 Å, 1 Cr at 1.98 Å (As–O–Cr 139°) and 1 Rb at 3.07 Å", "O2": "1 As at 1.75 Å and 2 Cr at 1.99 Å", "O3": "1 As at 1.65 Å and 3 Rb (1 at 2.68 and 2 at 3.04 Å)", "O4": "1 As at 1.65 Å and 4 Rb (1 at 2.87, 2 at 2.93 and 1 at 3.03 Å)", "O5": "3 Cr (1 at 1.92 and 2 at 1.93 Å) and 1 Rb at 3.13 Å", "O6": "1 As at 1.71 Å, 1 Cr at 1.99 Å (As–O–Cr 128°) and 2 Rb at 2.97 and 3.29 Å", "O7": "1 As at 1.73 Å, 2 Cr at 2.00 and 2.08 Å and 1 Rb at 2.99 Å"}, "shortest_distances_of_other_pairs_Å": {"Cr–Cr": 2.84, "Rb–As": 3.3, "Rb–Cr": 3.78, "Rb–Rb": 3.93}, "lowest_mixture_of_other_formulas": [{"formula": "RbCrAs2O7", "space_group": "P-1", "share_of_atoms": 0.419, "formation_energy_eV_per_atom": -1.826, "structure_is_by_analogy": true}, {"formula": "Rb5As3O10", "space_group": "P2_12_12_1", "share_of_atoms": 0.343, "formation_energy_eV_per_atom": -1.864, "structure_is_by_analogy": true}, {"formula": "Cr2O3", "space_group": "R-3c", "share_of_atoms": 0.238, "formation_energy_eV_per_atom": -2.375, "structure_is_from": "the Materials Project"}], "energy_above_that_mixture_meV_per_atom": -22}, "structure": {"cell": {"a": 8.582, "b": 5.678, "c": 18.519}, "sites": [["Rb", "4c", 0.0358, 0.25, 0.2303], ["Rb", "4c", 0.1024, 0.25, 0.6377], ["Cr", "4a", 0, 0, 0], ["Cr", "4c", 0.2229, 0.25, 0.4416], ["As", "4c", 0.1806, 0.25, 0.8601], ["As", "4c", 0.3241, 0.25, 0.0536], ["O", "4c", 0.0055, 0.25, 0.478], ["O", "4c", 0.0366, 0.25, 0.9267], ["O", "4c", 0.0882, 0.25, 0.7821], ["O", "4c", 0.3122, 0.25, 0.1427], ["O", "4c", 0.4465, 0.25, 0.4335], ["O", "8d", 0.2033, 0.5075, 0.3694], ["O", "8d", 0.2293, 0.0038, 0.0198]], "relaxed_in": "r²SCAN+U (U = 1 eV on Cr)", "before_relaxation": {"source": "a calculated one from the Materials Project", "space_group": "Pnma", "cell": {"a": 8.728, "b": 5.797, "c": 18.772}, "sites": [["Rb", "4c", 0.039, 0.25, 0.2319], ["Rb", "4c", 0.106, 0.25, 0.6384], ["Cr", "4a", 0, 0, 0], ["Cr", "4c", 0.2225, 0.25, 0.4412], ["As", "4c", 0.1805, 0.25, 0.8599], ["As", "4c", 0.3242, 0.25, 0.0536], ["O", "4c", 0.0058, 0.25, 0.478], ["O", "4c", 0.0355, 0.25, 0.9266], ["O", "4c", 0.087, 0.25, 0.7818], ["O", "4c", 0.311, 0.25, 0.1432], ["O", "4c", 0.4471, 0.25, 0.434], ["O", "8d", 0.2031, 0.5077, 0.3684], ["O", "8d", 0.2297, 0.0032, 0.0199]]}}, "notes_on_the_results": {"notes": ["Through its 6 O, Cr1 shares edges with 4 Cr, and corners with 4 As. Through its 6 O, Cr2 shares edges with 2 Cr, and corners with 5 As. Through its 4 O, As1 shares corners with 4 Cr. Through its 4 O, As2 shares corners with 5 Cr. That count leaves out Rb.", "The relaxed crystal is itself among the listed phases, one from the Materials Project, and the Materials Project or the COD lists a sample in its space group.", "The magnetic order is undecided, since the lowest states are too close to rank with confidence.", "In rougher runs, whose k-points may differ, another magnetic order lies only 1.1 meV per Cr above the one that is given, and has a gap in r²SCAN+U that is about 0.4 eV wider.", "In its magnetic order, a distortion shifts atoms by up to 0.01 Å, which is averaged out in the structure that is given.", "Occupations of the d shells' natural orbitals, out of 1 for each spin, with U = 1 eV on Cr: Cr1, majority 0.98 × 3, 0.33, 0.27 and minority 0.26, 0.22, 0.10, 0.09, 0.08; Cr2, majority 0.98 × 3, 0.31, 0.26 and minority 0.24, 0.20, 0.09 × 2, 0.07.", "The band gap is direct, at the zone-boundary point k = (0, 0.5, 0). Both edges of the gap belong to the majority spin. Here k is in the reciprocal axes of the conventional cell."]}, "run_times": {"relaxation_and_ground_state": ["The learned potential PET-OMat, first guess at the structure, which DFT may not use (60 atoms): 12 s on 4 vCPUs (AMD EPYC).", "r²SCAN+U single point, 34 runs (spin-polarised): from 12 s (60 atoms, 8 k-points, light settings) to 3.9 min (120 atoms, 24 k-points) on 16 vCPUs, summing to 21 min.", "r²SCAN+U single point (60 atoms, 8 k-points, light settings): 20 s on 4 vCPUs (AMD EPYC).", "r²SCAN+U relaxation, 4 runs (spin-polarised): from 28 s (60 atoms, 12 k-points, 5 steps) to 97 s (120 atoms, 8 k-points, 6 steps) on 16 vCPUs, summing to 4.0 min.", "r²SCAN+U single point with band energies, 2 runs (60 atoms, 48 k-points, spin-polarised): 1.8 min (bands at 8 k-points) and 2.3 min (bands at 36 k-points) on 16 vCPUs (AMD EPYC).", "Together these used 7.9 vCPU-hours."]}}